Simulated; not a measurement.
{"formula": "AgNiAuO4", "space_group": "Imma", "property": "magnetocrystalline anisotropy and orbital moments", "method": {"name": "r²SCAN with spin–orbit coupling, by second variation with a local stand-in for r²SCAN's exchange–correlation kernel in the spins' response", "program": "dft", "known_error": "On 20 ferromagnetic metals in our tests, given their measured structures and orders, it had the measured easy direction for 15 and the anisotropy constant within a factor of two for 10, but another order can reverse its sign."}, "notes": ["These values belong to the calculated collinear order, which may well not be the real one, and another order would have others.", "The finest k-mesh has 1,728 points, with 103 empty bands and a smearing of 0.1 eV.", "An element's sites are numbered as they come in the structure.", "The remaining notes are on the crystal's structure and ground state.", "r²SCAN+U can choose the wrong magnetic order, or give one to a crystal that really has none."], "caution": "Some of these results are doubtful; see the notes after them.", "values": {"anisotropy_constant_MJ_per_m3": null}, "structure": {"cell": {"a": 6.031, "b": 6.475, "c": 8.878}, "sites": [["Ag", "4e", 0, 0.25, 0.6519], ["Ni", "4c", 0.25, 0.25, 0.25], ["Au", "4a", 0, 0, 0], ["O", "8h", 0, 0.044, 0.2255], ["O", "8i", 0.214, 0.25, 0.008]], "relaxed_in": "r²SCAN+U (U = 2.4 eV on Ni)", "starting_structure": "a calculated one from the Alexandria database"}, "ground_state": {"method": "r²SCAN+U", "program": "dft", "energy_above_hull_meV_per_atom": 120, "magnetic_order": "ferromagnetic", "kind_of_order_is_decided_in_this_method": false}, "notes_on_the_results": {"notes": ["None of the figures below is given as a value, since it is an oxide or a halide that comes out as a metal, which is often false and then spoils the anisotropy.", "Spin–orbit coupling is added to the collinear state by second variation. In r²SCAN the spin moments within atomic spheres are Ni 1.48, Au −0.06, O1 0.05 μB. This calculation leaves out the U, so its moments and gap differ from the ground state's. The net spin moment gives μ₀M = 0.21 T.", "The easiest direction comes out as c. Spins along a cost 0.185 meV per magnetic atom more, and along b, the hardest, 0.210. The barrier between the first two is K = 0.343 MJ/m³, to within about 0.072 from the k-points and their smearing.", "Orbital moments within atomic spheres, in second variation, with the spins along c and then along a, and positive where parallel to the atom's spin: Ni 0.057 and 0.074; Au 0.030 and 0.019; O1 0.001 and 0.002; O2 0.002 and 0.000 μB.", "The remaining notes are on the crystal's structure and ground state.", "The magnetic order is undecided, since the lowest states are too close to rank with confidence.", "The crystal comes out as a metal with its U, which suits insulators: a U favours moments, and an order of charges or orbitals that would open a gap can be missed."]}, "run_times": {"this_property": ["r²SCAN single point with force-theorem magnetic anisotropy, 2 runs (14 atoms, 6×6×6 k-mesh, spin-polarised): 40 s and 2.0 min (12×12×12 k-mesh for the non-self-consistent bands) on 16 vCPUs (AMD EPYC).", "pymatgen, Ewald sums of magnetic dipoles: 1 s on 4 vCPUs (AMD EPYC).", "Together these used 42 vCPU-minutes."]}}